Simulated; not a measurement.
{"formula": "MnCrN2", "space_group": "P6_3/mmc", "property": "Bader charges", "method": {"name": "r²SCAN, with Bader's analysis of the density", "program": "our DFT code", "known_error": "In our tests on over 100 crystals, our DFT code's and VASP's mean charges of an element differed by 0.01 e in the median, and by about 0.3 e at most, in perchlorates, where our DFT code's match a calculation with all the electrons."}, "notes": ["A Bader charge is not an oxidation state: in a salt it's usually smaller, and in an alloy it also counts how the atoms share the space.", "Our own script averages the atoms' charges, and gives any maximum of the density on a bond between two like atoms of a non-metal or metalloid to those atoms.", "Electrons between the atoms, as in an electride, count as an atom's unless the density has a maximum there.", "The remaining notes are on the crystal's structure and ground state.", "A non-collinear magnetic order, of which none was calculated, may be lower.", "r²SCAN can give a metal moments that are too large, or that the real one lacks, and can choose the wrong order."], "caution": "The crystal's structure or ground state is in some doubt; see the notes after the results.", "values": {"mean_charges_e": {"Mn": 1.4, "Cr": 1.5, "N": -1.45}, "mean_basin_volumes_Å3": {"Mn": 8.0, "Cr": 7.7, "N": 9.9}}, "structure": {"cell": {"a": 2.815, "c": 10.374}, "sites": [["Mn", "2a", 0, 0, 0], ["Cr", "2b", 0, 0, 0.25], ["N", "4f", "1/3", "2/3", 0.1315]], "relaxed_in": "r²SCAN", "starting_structure": "a guess, made by putting other elements into another crystal's structure, and relaxing or resizing it with learned potentials"}, "ground_state": {"method": "r²SCAN", "program": "our DFT code", "energy_above_hull_meV_per_atom": 230, "magnetic_order": "antiferromagnetic"}, "notes_on_the_results": {"notes": ["The remaining notes are on the crystal's structure and ground state.", "Another structure of this formula, one from the Materials Project in space group Pna2_1, lies 56 meV per atom below the crystal.", "In its magnetic order, a distortion strains the crystal by up to 1.8% and shifts atoms by up to 0.03 Å, which is averaged out in the structure that is given."]}, "run_times": {"this_property": ["Our DFT code, r²SCAN single point with Bader charges (16 atoms, 648 k-points, spin-polarised): 43 s on 16 vCPUs (AMD EPYC)."]}}